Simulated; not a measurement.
{"formula": "IrAs2", "space_group": "P2_1/c", "property": "lattice thermal conductivity", "of": {"temperature_K": 600}, "method": {"name": "the phonons' Boltzmann equation with three-phonon, four-phonon and isotope scattering, and wave-like tunnelling between branches, on forces from r²SCAN", "program": "The DFT code, phono3py 4.13 and FourPhonon 1.3, with our own scripts for the force constants", "known_error": "In our test of r²SCAN near 300 K on 44 crystals that are bonded in three dimensions, it lay typically 13% above single crystals' measured values and 50% above polycrystals', and one in ten was off by a factor of 2."}, "notes": ["The conductivity is a mean over directions, for the perfect lattice as it is at 0 K, whether or not that survives to this temperature.", "The force constants were fitted to the forces in 118 randomly displaced supercells, with Born charges found by perturbation theory with r²SCAN.", "The strongest bonds set the cubic forces' share, which says little of a loosely held atom.", "The carriers' medians are weighted by the heat that each mode carries, and that of the free path needn't be the product of the other two. These medians follow whichever modes still carry the heat, so more scattering can raise them.", "Branches are counted from the lowest at each wavevector.", "The phonons' mesh has 729 wavevectors, and a listed mode's share of the heat is that of all its equivalent wavevectors together. The modes nearest Γ also stand for the longer waves that the mesh misses, so their shares, and those of the lowest frequencies, depend on the mesh.", "Tunnelling between branches is in the conductivity, and is left out of the shares of the heat and of the medians.", "The grains' walls are taken to scatter every phonon. The values by axis within one grain have the bulk crystal's tunnelling.", "An element's sites are numbered in the order in which the structure lists them.", "Wavevectors q are in the reciprocal axes of the conventional cell.", "The values leave out spin–orbit coupling."], "structure": {"cell": {"a": 6.09, "b": 6.097, "c": 6.189, "beta": 112.89}, "sites": [["Ir", "4e", 0.2275, 0.0004, 0.2085], ["As", "4e", 0.1616, 0.1291, 0.8161], ["As", "4e", 0.3456, 0.6256, 0.1265]], "relaxed_in": "r²SCAN", "starting_structure": "a measured one from the Crystallography Open Database"}, "values": {"conductivity_W_per_m_K": 14, "conductivity_by_axis_W_per_m_K": {"a": 13, "b": 15, "c": 15}, "principal_conductivities_W_per_m_K": [13, 15, 15], "isotopically_pure_conductivity_W_per_m_K": 14, "conductivity_in_100_nm_grains_W_per_m_K": 8.0, "conductivity_by_axis_within_one_100_nm_grain_W_per_m_K": {"a": 7.4, "b": 8.5, "c": 8.2}, "frequency_below_which_heat_is_carried_in_100_nm_grains_cm-1": {"50%": 91, "90%": 161}, "percent_of_heat_by_the_lowest_three_branches_in_100_nm_grains": 62, "lattice_thermal_diffusivity_mm2_per_s": 6.1, "isochoric_heat_capacity_MJ_per_m3_K": 2.3, "heat_carriers": {"median_free_path_nm": 65, "median_speed_km_per_s": 2.8, "median_lifetime_ps": 20, "percent_of_heat_capacity_that_carries_half_the_heat": 1.6}, "frequency_below_which_heat_is_carried_cm-1": {"50%": 71, "90%": 141}, "percent_of_heat_by_frequency_cm-1": {"0 to 20": 5, "20 to 40": 18, "40 to 60": 17, "60 to 80": 17, "80 to 100": 15, "100 to 120": 9, "120 to 140": 7, "140 to 160": 4, "160 to 180": 2, "over 180": 4}, "percent_of_heat_by_branch": {"1": 30, "2": 22, "3": 24, "4": 4, "5": 3, "6": 2, "7 to 36": 14}, "modes_that_carry_the_most_heat": [{"branch": 3, "at": "q = (1/9, 0, −1/9)", "equivalent_wavevectors": 2, "frequency_cm-1": 38, "speed_km_per_s": 5.1, "lifetime_ps": 110, "percent_of_heat": 2.1}, {"branch": 3, "at": "q = (0, 1/9, 0)", "equivalent_wavevectors": 2, "frequency_cm-1": 36, "speed_km_per_s": 5.8, "lifetime_ps": 74, "percent_of_heat": 1.7}, {"branch": 3, "at": "q = (0, 0, 1/9)", "equivalent_wavevectors": 2, "frequency_cm-1": 36, "speed_km_per_s": 5.5, "lifetime_ps": 82, "percent_of_heat": 1.7}, {"branch": 3, "at": "q = (1/9, 0, 0)", "equivalent_wavevectors": 2, "frequency_cm-1": 36, "speed_km_per_s": 5.3, "lifetime_ps": 79, "percent_of_heat": 1.6}, {"branch": 1, "at": "q = (0, 1/9, 0)", "equivalent_wavevectors": 2, "frequency_cm-1": 17, "speed_km_per_s": 2.7, "lifetime_ps": 280, "percent_of_heat": 1.4}, {"branch": 1, "at": "q = (1/9, 0, 0)", "equivalent_wavevectors": 2, "frequency_cm-1": 18, "speed_km_per_s": 2.8, "lifetime_ps": 240, "percent_of_heat": 1.3}, {"branch": 2, "at": "q = (1/9, 1/9, −1/9)", "equivalent_wavevectors": 4, "frequency_cm-1": 32, "speed_km_per_s": 3.3, "lifetime_ps": 100, "percent_of_heat": 1.3}, {"branch": 3, "at": "q = (1/9, 1/9, 0)", "equivalent_wavevectors": 4, "frequency_cm-1": 47, "speed_km_per_s": 5.2, "lifetime_ps": 40, "percent_of_heat": 1.3}], "heat_capacity_weighted_anharmonic_linewidth_percent_of_frequency": 0.5, "cubic_forces_at_classical_thermal_displacements_percent_of_harmonic": 16, "four_phonon_percent_of_heat_carrying_phonons_scattering": 4, "tunnelling_percent_of_conductivity": 1}, "ground_state": {"method": "r²SCAN", "program": "dft", "energy_above_hull_meV_per_atom": 0, "magnetic_order": "none"}, "notes_on_the_results": {"notes": ["The direction of the lowest principal value lies 3° from the normal to b and c.", "The conductivity would be 5% higher without four-phonon scattering, and unchanged in the relaxation-time approximation.", "Our own correction for the longest sound waves, which phono3py's mesh samples poorly, gives 10% of the conductivity.", "By the fitted force constants, the lowest optical mode at Γ is 104 cm⁻¹, moving the atoms mostly along a, with 54% of its kinetic energy on Ir and 46% on As (25% on As1 and 21% on As2); and the lowest mode of the waves that double the cell, at q = (1/2, 0, 0), is 68 cm⁻¹, moving the atoms mostly along c, with 57% of its kinetic energy on Ir and 43% on As (25% on As1 and 18% on As2).", "A separate calculation of its harmonic spectrum, by frozen waves, found no imaginary mode at its own wavevectors.", "The remaining notes are on the crystal's structure and ground state.", "At its size, the gap in r²SCAN is typically 20 to 40% too narrow, by our tests, and can be under half the real one."]}, "run_times": {"this_property": ["Drawing of randomly displaced supercells: 2 s on 4 vCPUs (AMD EPYC).", "r²SCAN single point, 88 runs: from 11 s (48 atoms, 2×2×2 k-mesh) to 45 s (60 atoms, 6 k-points) on 16 vCPUs, summing to 32 min.", "r²SCAN single point, 34 runs: from 34 s (36 atoms, 9 k-points) to 71 s (36 atoms, 12 k-points) on 4 vCPUs (AMD EPYC), summing to 30 min.", "r²SCAN DFPT permittivity and Born charges with their ground state (12 atoms, 5×5×5 k-mesh, 8×8×8 k-mesh for the density and further k-points of its own for the field's response): 3.7 min on 16 vCPUs (AMD EPYC).", "phono3py and FourPhonon, phonon Boltzmann transport with three-phonon scattering and randomly sampled four-phonon processes, after a fit of force constants to given forces (12 atoms, 729 three-phonon q-points): 6.3 min on 16 vCPUs (Intel Xeon).", "Together these used 13 vCPU-hours."]}}